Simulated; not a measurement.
{"formula": "As2P", "space_group": "C2/m", "property": "orbital make-up of the electronic states", "method": {"name": "r²SCAN+rVV10, with Löwdin's projections of the states", "program": "our DFT code", "known_error": "In our tests on 61 crystals, our DFT code and VASP agreed within 0.05 eV on a centre and 1 point on a share nine times in ten, but another choice of orbitals often changes a share by 10 to 60% of itself, and typically moves a centre by 0.1 eV, or by 0.3 for an early metal's d and 0.7 for a metal's p."}, "notes": ["Our DFT code projects the states on free atoms' orbitals, made orthogonal by Löwdin's method, and our own script averages over energy, so counts and shares are approximate.", "A shell's centre is the mean energy of the middle 80% of its filled states, over all its element's atoms, and its marks are the means around their 10% and 90% points. Its count includes its share of the bonds, so a formally empty shell has one too.", "Energies are from the valence-band top, and states are counted down to −17 eV. A shell may have gaps between its marks, so its centre is a mean and needn't be a level. Weight in a distant band can pull a mark far out, and the centre too.", "The shares of the highest filled and the lowest empty state are means over any states that are degenerate with them. Those within 0.3 eV can differ, since a flatter band nearby can outweigh that state.", "The rest of the states lies in shells that aren't named, such as most elements' outer s, or in no orbital, as between the atoms.", "The remaining notes are on the crystal's structure and ground state.", "The gap in r²SCAN+rVV10 is typically 20 to 30% too narrow, by our tests."], "caution": "The crystal's structure or ground state is in some doubt; see the notes after the results.", "values": {"filled_shells": {"As 4s": {"electrons_per_atom": 1.8, "centre_eV": -10.32, "lower_mark_eV": -14.0, "upper_mark_eV": -3.7}, "As 4p": {"electrons_per_atom": 3.2, "centre_eV": -3.41, "lower_mark_eV": -9.4, "upper_mark_eV": -0.9}, "P 3p": {"electrons_per_atom": 3.3, "centre_eV": -3.48, "lower_mark_eV": -9.7, "upper_mark_eV": -0.9}}, "shares_within_0.3_eV_of_the_valence_band_top_percent": {"As 4p": 57, "P 3p": 29, "As 4s": 8, "the rest": 6}, "shares_within_0.3_eV_of_the_conduction_band_bottom_percent": {"As 4p": 53, "P 3p": 23, "As 4s": 9, "the rest": 14}, "shares_of_the_highest_filled_state_percent": {"As 4p": 75, "P 3p": 13, "As 4s": 10, "the rest": 2}, "shares_of_the_lowest_empty_state_percent": {"As 4p": 60, "P 3p": 8, "As 4s": 3, "the rest": 28}}, "structure": {"cell": {"a": 13.554, "b": 3.495, "c": 7.327, "beta": 117.38}, "sites": [["As", "4i", 0.0669, 0, 0.4279], ["As", "4i", 0.3224, 0, 0.0627], ["P", "4i", 0.3149, 0, 0.3777]], "relaxed_in": "r²SCAN+rVV10", "starting_structure": "a calculated one from the Alexandria database"}, "ground_state": {"method": "r²SCAN+rVV10", "program": "our DFT code", "energy_above_hull_meV_per_atom": 68, "magnetic_order": "none"}, "notes_on_the_results": {"notes": ["The remaining notes are on the crystal's structure and ground state.", "Another structure of this formula, one from Alexandria in space group Cm, lies 26 meV per atom below the crystal."]}, "run_times": {"this_property": ["Our DFT code, r²SCAN+rVV10 single point with density of states (6 atoms, 256 k-points, 2,601-point k-mesh for the density of states): 17 s on 16 vCPUs (AMD EPYC)."]}}